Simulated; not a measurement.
{"formula": "MgCuAs", "space_group": "P4/nmm", "property": "surface energy and band edges", "of": {"face": "(0 0 1)", "termination": "Mg, with As at 0.42 Å beneath it as cut"}, "method": {"name": "r²SCAN on a slab, with HSE06 for the band edges that are marked so", "program": "dft", "known_error": "In our tests on ten faces, ionisation energies were on average 0.4 eV off in HSE06 and 0.8 in r²SCAN, and up to 1.1 and 1.7 too low (MgO), and seven faces' affinities 0.3 and 0.4 eV off on average, and up to 0.9 and 1.2; the surface energy is untested."}, "notes": ["The cut breaks 12.7 Mg–As (2.67 Å) bonds per nm², for the two new faces together.", "The slab is bare and stoichiometric. A learned potential (PET-OMat) chose its cut and starting positions, from which r²SCAN relaxed it, with its middle held. A reconstruction may have been missed.", "The remaining notes are on the crystal's structure and ground state.", "A real form can lie above another if it is made at high pressure or temperature. DFT can also misrank two forms, as r²SCAN puts rutile above anatase, and hcp Co above bcc."], "caution": "The crystal's structure or ground state is in some doubt; see the notes after the results.", "structure": {"origin_choice": 2, "cell": {"a": 3.961, "c": 6.266}, "sites": [["Mg", "2c", 0.25, 0.25, 0.3209], ["Cu", "2a", 0.75, 0.25, 0], ["As", "2c", 0.25, 0.25, 0.7466]], "relaxed_in": "r²SCAN", "starting_structure": "a calculated one from the Materials Project", "slab": {"atoms": 18, "thickness_A": 18.8, "surface_cell": {"a": 3.96, "b": 3.96, "gamma": 90.0}}}, "values": {"surface_energy_J_per_m2": 0.65, "ionisation_energy_eV": 3.07, "electron_affinity_eV": 2.95, "ionisation_energy_hse06_eV": 3.32, "electron_affinity_hse06_eV": 3.09, "gap_at_face_eV": 0.12, "tensile_surface_stress_averaged_over_directions_N_per_m": 1.6, "outer_atoms_move_out_from_slab_middle_A": {"Mg": -0.14}}, "ground_state": {"method": "r²SCAN", "program": "dft", "energy_above_hull_meV_per_atom": 22, "magnetic_order": "none"}, "notes_on_the_results": {"notes": ["The remaining notes are on the crystal's structure and ground state.", "Another structure of this formula, in space group Pnma, lies 7 meV per atom below the crystal.", "In r²SCAN, a gap as narrow as this crystal's is often half the real one, or less."]}, "run_times": {"this_property": ["The learned potential PET-OMat, first guess at the structure, which DFT may not use (6 atoms): 7 s on 4 vCPUs (AMD EPYC).", "The learned potential PET-OMat, screening and relaxations of candidate slabs, 3 runs (at most 128 atoms): from 38 s (1 face) to 2.4 min (12 faces) on 16 vCPUs (AMD EPYC), summing to 3.8 min.", "r²SCAN relaxation in a fixed cell (12 atoms, 36 k-points, cell with vacuum, 4 steps): 13 s on 4 vCPUs (AMD EPYC).", "r²SCAN relaxation in a fixed cell, 10 runs (cell with vacuum): from 8 s (18 atoms, 36 k-points, 3 steps) to 1.9 min (72 atoms, 30 k-points, 4 steps) on 16 vCPUs (AMD EPYC), summing to 7.6 min.", "r²SCAN single point, 7 runs: from 7 s (6 atoms, 384 k-points) to 49 s (6 atoms, 2,240 k-points) on 4 vCPUs (AMD EPYC), summing to 2.5 min.", "r²SCAN single point, 9 runs: from 15 s (30 atoms, 18 k-points, cell with vacuum) to 2.8 min (72 atoms, 70 k-points, cell with vacuum) on 16 vCPUs (AMD EPYC), summing to 8.7 min.", "r²SCAN single point with band energies (18 atoms, 64 k-points, bands at 23 k-points, cell with vacuum): 12 s on 16 vCPUs (AMD EPYC).", "r²SCAN single point with band energies, 2 runs (6 atoms, bands at 1 k-point): 6 s (245 k-points) and 6 s (216 k-points) on 4 vCPUs (AMD EPYC).", "HSE06 single point with band energies, 2 runs (6 atoms, 245 k-points, bands at 5 k-points): 17 to 19 s each on 16 vCPUs (AMD EPYC).", "HSE06 single point, 4 runs (cell with vacuum): from 15 s (12 atoms, 25 k-points) to 7.0 min (48 atoms, 12 k-points) on 16 vCPUs (AMD EPYC), summing to 12 min.", "Together these used 8.9 vCPU-hours.", "These runs were for 4 cuts of its faces together."]}}